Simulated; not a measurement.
{"formula": "Y3RhIr2ZnIn2", "space_group": "Amm2", "property": "electric field gradients and quadrupole couplings", "method": {"name": "r²SCAN", "program": "dft", "known_error": "These runs use's own PAW data, which differ from the ground state's."}, "notes": ["The gradients are for atoms at rest. Vzz is the tensor's principal value of largest size. A coupling is the size of eQVzz/h, for the isotope's tabulated quadrupole moment Q (Stone, IAEA, INDC(NDS)-0833, 2021). A site's number counts its element's sites in the structure's order.", "Spin–orbit coupling is left out, which can move the gradients at and beside Ir and In. In our tests it moved some heavy elements' by next to nothing, and Bi's in Bi₂Se₃ by over half.", "At Y1, Y2, Rh, Zn and In, a coarser mesh of k-points may change the gradient by up to a quarter, or by 0.04 × 10²¹ V/m² where it is small."], "caution": "Some of these results are doubtful; see the notes after them.", "structure": {"cell": {"a": 3.882, "b": 12.789, "c": 7.395}, "sites": [["Y", "2a", 0, 0, 0], ["Y", "4d", 0, 0.2005, 0.3712], ["Rh", "2a", 0, 0, 0.5623], ["Ir", "4e", 0.5, 0.1654, 0.0792], ["Zn", "2b", 0.5, 0, 0.3196], ["In", "4e", 0.5, 0.1248, 0.7044]], "relaxed_in": "r²SCAN", "starting_structure": "a calculated one from the Open Quantum Materials Database"}, "values": {"sites": {"Y1": {"Vzz_1e21_V_per_m2": -4.65, "asymmetry": 0.82}, "Y2": {"Vzz_1e21_V_per_m2": 3.0, "asymmetry": 0.54}, "Rh": {"Vzz_1e21_V_per_m2": 4.43, "asymmetry": 0.7}, "Ir": {"Vzz_1e21_V_per_m2": 25.9, "asymmetry": 0.15, "Vzz_axis": "along a", "isotope": "191Ir", "quadrupole_coupling_size_MHz": 511, "highest_NQR_line_MHz": 256}, "Zn": {"Vzz_1e21_V_per_m2": -1.21, "asymmetry": 0.33, "isotope": "67Zn", "quadrupole_coupling_size_MHz": 3.57, "highest_NQR_line_MHz": 1.05}, "In": {"Vzz_1e21_V_per_m2": -3.19, "asymmetry": 0.04, "isotope": "115In", "quadrupole_coupling_size_MHz": 59.6, "highest_NQR_line_MHz": 9.93}}}, "ground_state": {"method": "r²SCAN", "program": "dft", "energy_above_hull_meV_per_atom": 19, "magnetic_order": "none"}, "notes_on_the_results": {"notes": ["By Löwdin's projections in the DFT code, Ir's d orbitals hold 8.27 electrons, and dxy + dx²−y² − (dxz + dyz)/2 − dz² is −0.03, with z along the axis of Vzz. These counts move charge from anions to cations, so they compare only between sites with like neighbours, and to about 0.03 electron. A positive imbalance makes Vzz more positive, but uneven p orbitals, which aren't counted, often outweigh it.", "The gradient at Ir is less sure than the known error says.", "Where the asymmetry is near 1, Vzz's sign and axis say little."]}, "run_times": {"this_property": ["r²SCAN single point with electric field gradients (9 atoms, 2,112 k-points): 2.9 min on 4 vCPUs (Intel Xeon).", "r²SCAN single point with electric field gradients on a coarser k-mesh as a check (9 atoms, 1,092 k-points): 2.1 min on 4 vCPUs (Intel Xeon).", "r²SCAN single point (9 atoms, 480 k-points): 54 s on 4 vCPUs (AMD EPYC).", "Together these used 23 vCPU-minutes."]}}